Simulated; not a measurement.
{"formula": "La2MnPd3Sb4", "space_group": "P-4m2", "property": "altermagnetism and spin splitting", "method": {"name": "r²SCAN", "program": "dft", "known_error": "Its classing of a given order agreed with a second analysis for all 137 antiferromagnets in our tests, so it is as sure as the calculated order and structure."}, "notes": ["In the calculated order, spins are opposed in all of the Mn–Mn pairs at 4.54 Å and in none at 6.42 Å. The real crystal's pattern can be another.", "The values leave out spin–orbit coupling.", "The remaining notes are on the crystal's structure and ground state.", "r²SCAN can give a metal moments that are too large, or that the real one lacks, and can choose the wrong order."], "values": {"is_altermagnet": false, "largest_spin_moment_within_a_sphere_μB": 4.0}, "structure": {"cell": {"a": 4.538, "c": 11.269}, "sites": [["La", "2g", 0, 0.5, 0.2489], ["Mn", "1a", 0, 0, 0], ["Pd", "1b", 0.5, 0.5, 0], ["Pd", "2g", 0, 0.5, 0.6325], ["Sb", "1c", 0.5, 0.5, 0.5], ["Sb", "1d", 0, 0, 0.5], ["Sb", "2g", 0, 0.5, 0.8648]], "relaxed_in": "r²SCAN", "starting_structure": "a calculated one from the Alexandria database"}, "ground_state": {"method": "r²SCAN", "program": "dft", "energy_above_hull_meV_per_atom": 48, "magnetic_order": "antiferromagnetic"}, "notes_on_the_results": {"notes": ["It isn't an altermagnet, since a translation takes one spin's atoms to the other's, which makes the two spins' bands the same at every k-point. None of the orders that were searched is one."]}}